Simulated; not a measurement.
{"formula": "V3Mn", "space_group": "R-3m", "property": "electric field gradients and quadrupole couplings", "method": {"name": "r²SCAN", "program": "dft", "known_error": "In our tests on 74 crystals, none a known magnet or with a U, 83 quadrupole couplings lay typically 10% from the measured ones, but small ones can be far off, and in four salts with nearly degenerate d orbitals Fe's Mössbauer splittings were mostly 1.6 to 3 times too large."}, "notes": ["The gradients are for atoms at rest. Vzz is the tensor's principal value of largest size. A coupling is the size of eQVzz/h, for the isotope's tabulated quadrupole moment Q (Stone, IAEA, INDC(NDS)-0833, 2021). A site's number counts its element's sites in the structure's order.", "The gradients are those of the magnetic state, whose order, uneven filling of the orbitals or slight distortion can give a site a gradient or an asymmetry that the structure's symmetry forbids. Where it makes a site's atoms differ, the largest is given. An NQR line leaves out the hyperfine field of that order, which would split it.", "The remaining notes are on the crystal's structure and ground state.", "r²SCAN can give a metal moments that are too large, or that the real one lacks, and can choose the wrong order."], "caution": "Some of these results are doubtful; see the notes after them.", "values": {"sites": {"V1": {"Vzz_1e21_V_per_m2": -1.15, "asymmetry": 0.0, "Vzz_axis": "along c (towards a neighbouring V)", "isotope": "51V", "quadrupole_coupling_size_MHz": 1.44, "highest_NQR_line_MHz": 0.309}, "V2": {"Vzz_1e21_V_per_m2": -0.35, "asymmetry": 0.0, "Vzz_axis": "along c (along its bonds to Mn and V)", "isotope": "51V", "quadrupole_coupling_size_MHz": 0.435, "highest_NQR_line_MHz": 0.093}, "Mn": {"Vzz_1e21_V_per_m2": -0.45, "asymmetry": 0.0, "isotope": "55Mn", "quadrupole_coupling_size_MHz": 3.58, "highest_NQR_line_MHz": 1.07}}}, "structure": {"cell": {"a": 4.078, "c": 10.796}, "sites": [["V", "3a", 0, 0, 0], ["V", "6c", 0, 0, 0.25], ["Mn", "3b", 0, 0, 0.5]], "relaxed_in": "r²SCAN", "starting_structure": "a calculated one from the Open Quantum Materials Database"}, "ground_state": {"method": "r²SCAN", "program": "dft", "energy_above_hull_meV_per_atom": 38, "magnetic_order": "antiferromagnetic"}, "notes_on_the_results": {"notes": ["By Löwdin's projections, V1's d orbitals hold 4.10 electrons, and dxy + dx²−y² − (dxz + dyz)/2 − dz² is +0.08, with z along the axis of Vzz; V2's d orbitals hold 3.99 electrons, and dxy + dx²−y² − (dxz + dyz)/2 − dz² is +0.07, with z along the axis of Vzz. These counts move charge from anions to cations, so they compare only between sites with like neighbours, and to about 0.03 electron. A positive imbalance makes Vzz more positive, but uneven p orbitals, which aren't counted, often outweigh it.", "At Mn, a coarser mesh of k-points may change the gradient by up to a quarter, or by 0.04 × 10²¹ V/m² where it is small.", "The remaining notes are on the crystal's structure and ground state.", "The crystal's relaxation began in space group Fm-3m with 4 atoms in the primitive cell, and didn't keep that symmetry.", "Another structure of this formula, one from Alexandria in space group Immm, lies 21 meV per atom below the crystal.", "Against the structure on which the magnetic orders were first compared, the lowest one's relaxation strains the crystal by up to 5.6%."]}, "run_times": {"this_property": ["r²SCAN single point with electric field gradients, 2 runs (8 atoms, spin-polarised): 14 s (2,048 k-points) and 43 s (4,000 k-points) on 16 vCPUs (AMD EPYC).", "r²SCAN single point (8 atoms, 2,048 k-points, spin-polarised): 17 s on 16 vCPUs (AMD EPYC).", "Together these used 20 vCPU-minutes."]}}